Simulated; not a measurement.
{"formula": "AuN2Te", "space_group": "P-1", "property": "Seebeck coefficient against doping and temperature", "of": {"carriers": "holes"}, "method": {"name": "Boltzmann equation at a constant relaxation time, on r²SCAN's bands with spin–orbit coupling and without rVV10", "program": "The DFT code and BoltzTraP2 26.3.1", "known_error": "In our tests on 18 doped crystals with gaps under 1 eV in r²SCAN, it missed 76 measured coefficients by 24 μV/K in the median, and nine in ten by under 100. Our checks add no k-points between the lines that a note describes, so a value can occasionally be off by several times what they show, above all where many bands cross near an edge, as in a supercell."}, "notes": ["Each mass is that of one parabolic band with as many holes and the same conductivity or Seebeck coefficient. Those are of the holes alone, and count the undoped crystal's own among them.", "While one sign of carrier conducts, the coefficient depends on how the relaxation time changes with energy, and not on its length. The second set of values has scattering in proportion to the density of states, which in doped crystals missed measurements by more, nearly always falling short, and sometimes had the wrong sign.", "The highest power factor is sought among the dopings of 10¹⁷ to 10²¹ per cm³ that give the coefficient the carriers' own sign, and leave the Fermi level within 0.5 eV of the gap.", "Doping only moves the Fermi level in the static crystal's bands, which is crude at 10²¹ per cm³. Phonon drag and polarons are left out, and whether the crystal can be so doped or so heated isn't calculated.", "The remaining notes are on the crystal's structure and ground state.", "Without spin–orbit coupling, a narrow gap in r²SCAN+rVV10 of a compound of Sb, Te, Hg or Tl can be too wide as well as too narrow.", "With spin–orbit coupling a gap in r²SCAN+rVV10 is usually too narrow, so it needn't be nearer the real one than the gap without."], "caution": "Some of these results are doubtful; see the notes after them.", "structure": {"cell": {"a": 3.938, "b": 6.424, "c": 8.273, "alpha": 80.98, "beta": 91.47, "gamma": 93.13}, "sites": [["Au", "1a", 0, 0, 0], ["Au", "1e", 0.5, 0.5, 0], ["N", "2i", -0.1069, 0.3185, 0.399], ["N", "2i", 0.0883, 0.2103, 0.38], ["Te", "2i", 0.4918, 0.7968, 0.1756]], "relaxed_in": "r²SCAN+rVV10", "starting_structure": "a calculated one from the Alexandria database"}, "values": {"net_doping_per_cm3": [1e+18, 1e+19, 1e+20, 1e+21], "seebeck_coefficient_microvolt_per_K": {"300 K": [533, 335, 142, 26], "600 K": [585, 400, 204, 51], "900 K": [48, 390, 243, 75]}, "seebeck_coefficient_with_scattering_by_density_of_states_microvolt_per_K": {"300 K": [520, 322, 130, 18], "600 K": [578, 384, 188, 37], "900 K": [311, 402, 224, 54]}, "seebeck_coefficient_by_axis_microvolt_per_K": {"best conducting": {"300 K": [532, 334, 140, 28], "600 K": [577, 398, 202, 56], "900 K": [-88, 368, 243, 84]}, "second": {"300 K": [536, 338, 145, 23], "600 K": [596, 403, 206, 44], "900 K": [368, 423, 243, 62]}, "third": {"300 K": [466, 268, 86, 19], "600 K": [464, 345, 156, 37], "900 K": [-432, 155, 199, 53]}}, "conductivity_over_relaxation_time_1e18_per_ohm_m_s": {"300 K": [0.034, 0.34, 3.2, 23], "600 K": [0.031, 0.3, 2.9, 23], "900 K": [0.12, 0.3, 2.7, 22]}, "conductivity_over_relaxation_time_by_axis_1e18_per_ohm_m_s": {"best conducting": {"300 K": [0.059, 0.59, 5.6, 39], "600 K": [0.053, 0.52, 5.0, 39], "900 K": [0.24, 0.52, 4.7, 39]}, "second": {"300 K": [0.042, 0.41, 4.0, 30], "600 K": [0.039, 0.38, 3.7, 29], "900 K": [0.1, 0.37, 3.5, 28]}, "third": {"300 K": [0.00018, 0.0017, 0.011, 0.038], "600 K": [0.00011, 0.00098, 0.0079, 0.037], "900 K": [0.00099, 0.00093, 0.0064, 0.035]}}, "undoped_seebeck_coefficient_microvolt_per_K": {"600 K": -100, "900 K": -92}, "undoped_seebeck_coefficient_with_scattering_by_density_of_states_microvolt_per_K": {"600 K": 334, "900 K": 221}, "undoped_seebeck_coefficient_by_axis_microvolt_per_K": {"best conducting": {"600 K": -275, "900 K": -226}, "second": {"600 K": 389, "900 K": 292}, "third": {"600 K": -668, "900 K": -484}}, "undoped_conductivity_over_relaxation_time_1e18_per_ohm_m_s": {"600 K": 0.0052, "900 K": 0.11}, "undoped_conductivity_over_relaxation_time_by_axis_1e18_per_ohm_m_s": {"best conducting": {"600 K": 0.011, "900 K": 0.25}, "second": {"600 K": 0.0042, "900 K": 0.089}, "third": {"600 K": 7.2e-05, "900 K": 0.0012}}, "undoped_carriers_of_each_sign_per_cm3": {"600 K": 8.2e+16, "900 K": 1.9e+18}, "fermi_level_below_the_valence_band_top_eV": {"300 K": [-0.1, -0.04, 0.03, 0.29], "600 K": [-0.25, -0.13, 0.0, 0.29], "900 K": [-0.35, -0.24, -0.05, 0.28]}, "conductivity_mass_in_electron_masses": {"300 K": [0.84, 0.84, 0.88, 1.2], "600 K": [0.93, 0.93, 0.96, 1.2], "900 K": [1.0, 1.0, 1.0, 1.3]}, "seebeck_mass_in_electron_masses": {"300 K": [1.4, 1.3, 1.2, 0.85], "600 K": [1.1, 1.1, 1.1, 0.86], "900 K": [1.0, 1.0, 1.0, 0.86]}, "highest_power_factor_over_relaxation_time_1e10_W_per_m_K2_s": {"300 K": 6.6, "600 K": 13, "900 K": 19}, "doping_at_that_power_factor_per_cm3": {"300 K": 7e+19, "600 K": 2e+20, "900 K": 3e+20}, "seebeck_coefficient_at_that_power_factor_microvolt_per_K": {"300 K": 170, "600 K": 169, "900 K": 168}, "gap_of_these_bands_eV": 0.81}, "ground_state": {"method": "r²SCAN+rVV10", "program": "dft", "energy_above_hull_meV_per_atom": 64, "magnetic_order": "none"}, "notes_on_the_results": {"notes": ["The undoped crystal's own electrons and holes change the coefficient by 10 μV/K or more up to 10¹⁸ per cm³ at 600 K and up to 10¹⁹ at 900 K, and the second set's often at heavier doping and lower temperature too. Those values hang on the gap, and on giving electrons and holes the same relaxation time. r²SCAN usually makes a gap too narrow. HSE06 gives these bands a gap of 1.13 eV.", "The bands have a gap of 0.81 eV, against a gap of 1.14 eV without spin–orbit coupling.", "Within 0.3 eV of their top, the valence bands have maxima at the zone-boundary point k = (0, 0.5, 0) (one valley). Here k is in the reciprocal axes of the conventional cell. Valleys with a barrier of under 15 meV between them count as one. Where two bands cross, the interpolation can make the crossing look like a valley.", "The sums count the calculated bands' states within 1.2 eV of the band edges, with BoltzTraP2's limit on the Fermi function's argument (fd._FD_XMAX) set to 60. For the second set, our script finds the mean squared velocity at each energy in bins of 0.005 meV, on up to eight randomly shifted k-meshes.", "BoltzTraP2 interpolated the bands from 1,267 k-points that symmetry leaves distinct, and misses further points near the edges by about 1 meV. The crystal's lattice planes lie up to 8.2 Å apart, so each k-point near a band edge was put on a line of 16 across the zone, at right angles to those planes. As a check, the sums were repeated with lines of half as many, and with a Fourier series that is smoother from one line to the next, each time with other random shifts. That changes the given tables of Seebeck coefficients and conductivities by 1% or less, with a coefficient's size taken as at least 86 μV/K and at most 500.", "The undoped values hang on the gap, and the coefficient above all on the assumption that electrons and holes have the same relaxation time. At 600 and 900 K the two sets disagree even in its sign, so the bands alone don't settle it. At 600 K they hold only for a perfect crystal, since a real one's defects can outnumber so few carriers. At 300 K so few carriers cross the gap that they aren't given.", "The values without an axis are for grains of all orientations side by side. In so low a symmetry the axes are the conductivity's principal ones, which are found anew at each doping and temperature. It can conduct under 5% as well along the third as it does at best, so the coefficient there is of little use, and a few carriers of the other sign can set it.", "The remaining notes are on the crystal's structure and ground state.", "The crystal's relaxation moved far from the starting structure."]}, "run_times": {"this_property": ["r²SCAN single point, 2 runs (8 atoms): 10 s (48 k-points) and 21 s (192 k-points) on 4 vCPUs (AMD EPYC).", "r²SCAN single point with band energies (8 atoms, 48 k-points, bands at 188 k-points): 10 s on 16 vCPUs (AMD EPYC).", "r²SCAN single point with band energies, 2 runs (8 atoms, 48 k-points): 13 s (bands at 67 k-points) and 16 s (bands at 60 k-points) on 4 vCPUs (AMD EPYC).", "r²SCAN+SOC single point with band energies, 3 runs (8 atoms, 48 k-points): from 25 s (bands at 311 k-points) to 32 s (bands at 98 k-points) on 16 vCPUs, summing to 83 s.", "r²SCAN+SOC single point with band energies, 3 runs (8 atoms, 48 k-points): from 2.0 min (bands at 213 k-points) to 2.3 min (bands at 212 k-points) on 4 vCPUs (Intel Xeon), summing to 6.4 min.", "BoltzTraP2, band interpolation and Boltzmann transport, 3 runs (8 atoms, 4 bands): from 12 s (847 irreducible k-points) to 14 s (1,267 irreducible k-points) on 4 vCPUs (AMD EPYC), summing to 40 s.", "BoltzTraP2, band interpolation and search for valleys (8 atoms, 4 bands, 636 irreducible k-points): 6 s on 4 vCPUs (AMD EPYC).", "Together these used 57 vCPU-minutes."]}}